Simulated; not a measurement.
{"film": "amorphous In–Zn oxide (In:Zn = 1:3)", "defect": "one added H", "method": "Plane-wave PAW DFT in VASP 6.6.1, with the potentials In_d, Ga_d_GW, Zn, O and H, at 450 eV, in a periodic amorphous cell of about 72 metal atoms, made self-consistent at the one k-point (¼, ¼, ¼). Each run begins with a rough one in PBEsol, which in a charged cell gives a BRMIX warning, as it starts from neutral atoms. Every run is a single point at a structure that r²SCAN relaxed in our DFT code, in a cell that a learned potential had quenched. A defect's structure is a minimum from a search about one site. It needn't be the lowest there, nor its charge the stable one. The cell has one defect for about 100 O, and a uniform background cancels any charge. Its O are matched to the perfect film's by the least movement, which also names any vacant site, and a distance from the defect is from the nearest of that site and its H. The O K edge is the absorption of X-rays by one O's 1s electron, in the dipole approximation, as the mean of three polarisations. The cell is made self-consistent, without spin, with a whole 1s electron or half of one taken from that O and from the cell, in the meta-GGA r²SCAN or LAK. With that density held, the empty levels are found at four special k-points. A line's energy is its level, plus the cost in total energy of the whole hole in the same functional, plus one constant for each method, which puts crystalline ZnO's highest peak at 537.6 eV, the median of seven published spectra, which span 1.1 eV. Lines are Gaussians, 1 eV wide at half height, and there are no vibrations or excitations of a second electron. Everything is for 528 to 548 eV. The edge is where the cross-section first reaches 0.25 Mb, the mean energy is weighted by it, and a peak is a maximum that stands out by 3% of the highest. An initial-state shift is the depth of r²SCAN's 1s level with no hole, less the mean in the perfect cell. For that, the levels of the half of the atoms that lie furthest from the defect are aligned with the perfect cell's. The O is the hydroxyl's, or at a vacancy the one within 4 Å whose level the vacancy changes most, up or down. It's compared with the O at the same site of the perfect film. A film's spectrum would be the mean over all its O. The initial-state shifts aren't corrected for the charged defect's periodic images or background. In, Ga and Zn count as bonded to O within 2.65, 2.35 and 2.5 Å, and to H within 2.45, 2.2 and 2.25, and H to O within 1.3.", "film's_making": "The film is modelled by 7 cubic, periodic and stoichiometric cells of 153 atoms, with no surface and no hydrogen of their own. A learned potential cooled each from a melt, at 30 K/ps from 1,900 to 700 K, at no pressure. Most compositions were cooled more slowly, but those like this one then tend to crystallise. 3 more of this film's cells were dropped for beginning to crystallise. r²SCAN relaxed the cells to zero pressure, though a cube keeps a shear stress of about 1 GPa, and aged them: it put a vacancy (neutral, and +2) or a proton at each O, or a hydride beside each metal atom, relaxed, undid that and relaxed again, and kept any form that was over 0.04 eV lower with no O–O or metal–metal bond. A wider search can still find lower ones. A sputtered or ALD film isn't made so, and its structure may differ.", "known_errors": "At three sites in r²SCAN with a whole hole, a 3×3×3 mesh in place of the four k-points changed the cross-section by 1% on average, and moved the edge and peaks by at most 0.1 eV, though a faint peak can come or go. No larger cell was tried, and no second code has repeated a spectrum.", "lab_check": "Six measured peaks of crystalline β-Ga₂O₃, In₂O₃ and Mg(OH)₂ were compared with our nearest ones. On the scale that we had fixed beforehand, from the highest peaks of ZnO and MgO, r²SCAN's with a whole hole were 1.0 eV off on average, or 30% of the peaks' spacing, which misses our bar of 15%. That matched different peaks of MgO, so after seeing the spectra we set the scale here on ZnO alone. On it the miss is 0.5 eV (15%) with a whole hole in either functional, which is no fresh test. Half a hole does as well on the oxides, but gives no separate first peak in the hydroxide. The heights weren't checked, and we found no measured spectrum of a film like these or of a defect.", "series": "O K edges: added H atoms in amorphous In–Zn oxide (In:Zn = 1:3)", "cell": {"name": "cell 5, site 93", "atoms_with_no_defect": "In18 Zn54 O81", "side_Å": 12.4, "film's_density_g/cm³": 6.03}, "charge": "+1", "hydrogen_is": "a hydroxyl", "atoms_within_4_Å_of_the_defect_or_described_below,_by_their_numbers_in_this_cell,_xyz_in_Å": "H 153: 0.00 0.00 0.00; O 104: 0.24 -0.55 -0.77; O 133: -1.53 -0.42 1.42; Zn 52: 0.94 0.98 -1.98; In 11: -1.89 -1.49 -0.51; Zn 51: 0.05 0.22 2.47; O 93: -1.35 2.17 -0.28; In 12: 1.29 -2.28 0.15; O 95: 1.50 1.51 1.74; Zn 30: -2.70 1.13 0.63; O 135: 1.41 -1.26 2.37; In 7: 0.33 3.00 0.65; O 91: -0.68 -2.95 0.62; O 82: -3.18 0.08 -0.98; O 77: 3.16 -1.07 0.04; O 122: 1.29 2.86 -1.17; Zn 53: 2.89 0.00 1.74; O 80: -0.44 1.05 -3.28; Zn 44: -1.17 -2.28 2.44; O 120: 2.80 0.88 -2.22; Zn 25: -0.74 -0.93 -3.63; In 0: -1.73 2.56 -2.28; O 109: -1.84 -2.28 -2.49", "O": "atom 104", "is": "a hydroxyl's O", "neighbours_(and_how_many_O_each_metal_has)": "Zn at 2.07 Å (4 O), In at 2.22 Å (6 O), In at 2.35 Å (6 O); H at 0.974 Å", "from_the_defect_Å": 0.97, "in_the_perfect_film": "Zn at 1.93 Å (4 O), In at 2.07 Å (6 O), In at 2.12 Å (6 O)", "moved_from_there_Å": 0.24, "initial-state_shift_in_r²SCAN_eV": 1.36, "of_which_the_change_from_the_perfect_film_eV": 1.64, "absorption_in_the_perfect_film": {"cross-section_in_Mb_at_every_0.5_eV_from_528_eV": {"r²SCAN, whole hole": "0.00 0.00 0.00 0.00 0.01 0.04 0.12 0.27 0.49 0.67 0.85 0.96 0.93 0.87 0.76 0.67 0.66 0.71 0.73 0.68 0.61 0.55 0.55 0.58 0.53 0.42 0.39 0.42 0.42 0.40 0.36 0.32 0.31 0.34 0.37 0.36 0.33 0.33 0.32 0.30 0.30", "r²SCAN, half a hole": "0.00 0.00 0.00 0.01 0.04 0.09 0.19 0.32 0.45 0.62 0.88 1.03 1.01 0.92 0.82 0.80 0.85 0.88 0.88 0.82 0.72 0.68 0.74 0.75 0.62 0.54 0.55 0.55 0.54 0.49 0.41 0.37 0.39 0.41 0.40 0.38 0.38 0.36 0.32 0.32 0.34", "LAK, whole hole": "0.00 0.00 0.00 0.00 0.01 0.05 0.12 0.28 0.48 0.66 0.84 0.99 0.97 0.87 0.72 0.63 0.63 0.69 0.71 0.65 0.57 0.51 0.52 0.55 0.51 0.41 0.38 0.40 0.41 0.40 0.36 0.31 0.31 0.34 0.37 0.36 0.33 0.32 0.32 0.30 0.30"}, "peaks_in_eV_(and_Mb)": {"r²SCAN, whole hole": "533.6 (0.97), 536.8 (0.73), 539.5 (0.58), 541.8 (0.43), 545.1 (0.37)", "r²SCAN, half a hole": "533.6 (1.03), 536.8 (0.88), 539.2 (0.76), 544.6 (0.42)", "LAK, whole hole": "533.6 (1.00), 536.8 (0.71), 539.6 (0.55), 541.9 (0.41), 545.1 (0.37)"}, "edge_eV": {"r²SCAN, whole hole": 531.44, "r²SCAN, half a hole": 531.23, "LAK, whole hole": 531.43}, "mean_energy_eV": {"r²SCAN, whole hole": 538.18, "r²SCAN, half a hole": 538.27, "LAK, whole hole": 538.16}}, "absorption_with_the_defect": {"cross-section_in_Mb_at_every_0.5_eV_from_528_eV": {"r²SCAN, whole hole": "0.00 0.00 0.00 0.00 0.00 0.00 0.00 0.00 0.01 0.04 0.12 0.25 0.51 0.83 1.26 1.56 1.38 1.08 0.86 0.75 0.81 0.95 0.95 0.80 0.66 0.57 0.54 0.52 0.48 0.40 0.35 0.37 0.41 0.40 0.39 0.38 0.35 0.33 0.31 0.29 0.28", "r²SCAN, half a hole": "0.00 0.00 0.00 0.00 0.00 0.00 0.00 0.00 0.02 0.06 0.13 0.25 0.39 0.57 0.85 1.11 1.24 1.20 0.94 0.80 0.92 1.14 1.25 1.15 0.93 0.81 0.77 0.72 0.64 0.52 0.50 0.52 0.50 0.49 0.49 0.47 0.44 0.40 0.36 0.33 0.33", "LAK, whole hole": "0.00 0.00 0.00 0.00 0.00 0.00 0.00 0.00 0.01 0.04 0.11 0.23 0.47 0.81 1.23 1.59 1.46 1.12 0.89 0.75 0.76 0.89 0.92 0.78 0.66 0.56 0.51 0.50 0.48 0.41 0.35 0.35 0.39 0.40 0.39 0.38 0.35 0.32 0.31 0.29 0.28"}, "peaks_in_eV_(and_Mb)": {"r²SCAN, whole hole": "535.5 (1.57), 538.7 (0.98), 544.1 (0.41)", "r²SCAN, half a hole": "536.2 (1.25), 539.0 (1.25)", "LAK, whole hole": "535.6 (1.61), 538.8 (0.94), 544.3 (0.40)"}, "edge_eV": {"r²SCAN, whole hole": 533.49, "r²SCAN, half a hole": 533.49, "LAK, whole hole": 533.56}, "mean_energy_eV": {"r²SCAN, whole hole": 539.02, "r²SCAN, half a hole": 539.61, "LAK, whole hole": 539.0}}, "change_from_the_perfect_film_eV": {"edge": {"r²SCAN, whole hole": 2.04, "r²SCAN, half a hole": 2.26, "LAK, whole hole": 2.13}, "mean energy": {"r²SCAN, whole hole": 0.83, "r²SCAN, half a hole": 1.34, "LAK, whole hole": 0.84}}, "run_times": ["r²SCAN ground state, with core levels and field gradients, in VASP, 2 runs (153 to 154 atoms): 571 to 698 s each on 16 vCPUs (AMD EPYC).", "r²SCAN single point with a core hole, and its absorption at that density, in VASP, 2 runs (153 to 154 atoms): 1,130 to 1,540 s each on 16 vCPUs (Intel Xeon).", "r²SCAN single point with half a core hole, and its absorption at that density, in VASP, 2 runs (153 to 154 atoms): 1,349 to 1,726 s each on 16 vCPUs (AMD EPYC).", "LAK single point with a core hole, and its absorption at that density, in VASP, 2 runs (153 to 154 atoms): 1,555 to 2,011 s each on 16 vCPUs (AMD EPYC).", "LAK ground state, with core levels and field gradients, in VASP, 2 runs (153 to 154 atoms): 523 to 551 s each on 16 vCPUs (AMD EPYC, Intel Xeon)."]}